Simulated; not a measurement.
{"title": "AsH₃(g) → AsH₂* + H*, at an adatom and the nearest rest atom (bare Ge and bare Ge) on Ge(111)-2×2 with adatoms", "sort": "dissociative adsorption", "process": "epitaxy on Ge from the vapour, or its doping, pretreatment or contamination", "equation": "AsH₃(g) → AsH₂* + H*", "surface": "Ge(111)-2×2 with adatoms: one adatom over a second-layer atom (the T4 site) and one rest atom in each 2×2 unit, as a model of the clean face's larger reconstruction. It is clean. The site is an adatom and the nearest rest atom (Ge and Ge), which are bare. In the equation, * marks a group on the surface.", "molecules": ["arsine"], "series": [{"series": "dissociative adsorption, as the crystal changes (reaction: AsH₃(g) → AsH₂* + H*; face: (111)-2×2 with adatoms; cover of the other sites: none; site: an adatom and the nearest rest atom)", "what_changes": "the crystal", "here": "Ge, at an adatom and the nearest rest atom (bare Ge and bare Ge)"}, {"series": "dissociative adsorption, as the face changes (reaction: AsH₃(g) → AsH₂* + H*; crystal: Ge; cover of the other sites: none)", "what_changes": "the face", "here": "(111)-2×2 with adatoms, at an adatom and the nearest rest atom (bare Ge and bare Ge)"}, {"series": "dissociative adsorption, as the reaction changes (crystal: Ge; face: (111)-2×2 with adatoms; cover of the other sites: none; at an adatom and the nearest rest atom (bare Ge and bare Ge))", "what_changes": "the reaction", "here": "AsH₃(g) → AsH₂* + H*"}], "method": {"slab": "The slab has 8 atomic layers, and was built at the bulk's r²SCAN+rVV10 lattice constants. Its lowest two layers are held, as is the underside's ending of H. The top's reconstruction and cover were chosen, and weren't tested against others. For this record DFT relaxed all but the 36 held atoms of the slab's 111 (Ge₉₉H₁₂), in a periodic cell of 13.86 by 13.86 Å at 60° (1.66 nm²) that is 30 Å high.", "dft": "Plane-wave PAW DFT in our DFT code, with a cutoff of 510 eV (around which the plane waves fade out), a 2×2 mesh of k-points shifted from Γ by 0.5 and 0.5 of a step, Gaussian smearing of 0.02 eV and a dipole correction. Each gas is one molecule in a box, at the same cutoff. Structures were converged on r²SCAN+rVV10's own forces, to 0.03 eV/Å unless a doubt says otherwise, by our optimiser, in which a learned potential only chooses the next point. Each energy is then a single point with a search for lower electronic states, magnetic ones included. The values in HSE06-D3(BJ), rev-vdW-DF2 and RPBE are such single points on r²SCAN+rVV10's structures, and not those methods' own minima or saddles. RPBE has no dispersion term, so can put a state that dispersion binds, as it does a large adsorbed molecule, far too high.", "search": "Paths were searched with the potential PET-MAD (PET-MAD-S 1.6, learned from r²SCAN without spin), with D3(BJ) added. From 4 choices of reacting atoms it relaxed 102 poses with the bonds half made, tried to climb from 16 of them to saddles, and drove the bonds from 10 other starts, and found 25 paths, repeats included. The choices were of these sorts: AsH₂ goes to the Ge adatom and H to the Ge rest atom; AsH₂ goes to the Ge rest atom and H to the Ge adatom. 3 of the lowest paths were then tried in DFT. The record gives one that runs downhill from the gas if there is one, and otherwise the lowest, preferring those without side reactions. Each saddle has a negative curvature in DFT, and was followed down on both sides. A lower path, or another reaction altogether, may exist. Any barrier between the gas and the path's start wasn't searched for in DFT.", "zero_point_terms": "They are harmonic, from the vibrations of 15 atoms at and around the reacting bonds, with all the others held. Each is for r²SCAN+rVV10's own states, and needn't suit a method whose value is between others.", "warnings": "The optimiser's points go through the program's interface for dynamics, which can warn of a trajectory's energy whenever the search jumps to an unrelated structure. A real change of electronic state at a given structure shows against its single point, and is then listed as a doubt."}, "known_errors": ["This sort of step missed our check against measurements. Against 3 measured activation energies of hydrides' and HCl's sticking on Si(001) and Ge(001), with zero-point terms added and the lowest of our mechanisms for each, r²SCAN+rVV10 was off by 0.33 eV on average (98% of their mean size), and too low in each. On the same structures the error was 0.26 eV (77%) in HSE06-D3(BJ), 0.21 eV (62%) in rev-vdW-DF2, 0.19 eV (57%) in RPBE. An apparent activation energy of sticking is only a rough measure of the saddle's energy from the gas.", "In 94 random steps of this kind, a second search with two to four times the tries found a path more than 0.1 eV lower, or one with no barrier, in 6, where barriers averaged 1.0 eV. Six slower ones hadn't ended, and neither search can find a mechanism that wasn't among its routes.", "On our structures, mostly of non-metals, VASP's single points repeated 133 of r²SCAN+rVV10's barriers to 0.008 eV on average (1% of their mean size), and 159 reaction energies to 0.012 eV (1%). A finer k-mesh moved such values by under 0.01 eV on average (under 1%), and by 0.17 eV at most.", "Energies are electronic ones, extrapolated to no smearing, with no zero-point, thermal or entropy terms and no spin–orbit coupling. They hold for this slab and coverage, and the slab's size wasn't varied for this case."], "reacting_bonds": {"site_and_mechanism": "AsH₂ goes to the Ge adatom and H to the Ge rest atom", "bonds_to_form": ["As112–Ge110", "H113–Ge3"], "bonds_to_break": ["As112–H113"], "bonds_free_to_break_or_stay": ["Ge110–Ge4"]}, "outcome": "One saddle was found on the path.", "values": [{"quantity": "barrier", "definition": "The energy of the saddle less that of the adsorbed complex. The path itself starts 0.10 eV above the latter, and no barrier between those two was calculated.", "eV": {"r²SCAN+rVV10": 0.35, "HSE06-D3(BJ)": 0.39, "rev-vdW-DF2": 0.43, "RPBE": 0.42}, "agreement": "The slab's 3 methods with dispersion span 0.08 eV, or 23% of r²SCAN+rVV10's value.", "zero_point_term_to_add_eV": {"r²SCAN+rVV10": -0.07}}, {"quantity": "saddle's energy from the gas", "definition": "The energy of the saddle less that of the reactants apart. It's negative where the saddle lies below the gas's level.", "eV": {"r²SCAN+rVV10": 0.06, "HSE06-D3(BJ)": -0.01, "rev-vdW-DF2": 0.17, "RPBE": 0.55}, "agreement": "The slab's 3 methods with dispersion lie on both sides of zero, and span 0.18 eV. RPBE, without dispersion, has the same sign as r²SCAN+rVV10.", "zero_point_term_to_add_eV": {"r²SCAN+rVV10": -0.05}}, {"quantity": "reverse barrier", "definition": "The energy of the saddle less that of the path's end.", "eV": {"r²SCAN+rVV10": 1.2, "HSE06-D3(BJ)": 1.26, "rev-vdW-DF2": 0.97, "RPBE": 1.17}, "agreement": "The slab's 3 methods with dispersion span 0.29 eV, or 24% of r²SCAN+rVV10's value.", "zero_point_term_to_add_eV": {"r²SCAN+rVV10": -0.1}}, {"quantity": "largest rise", "definition": "Each method's own largest rise from one state to a later one, between the reactants and the products, among the states that it calculated. In r²SCAN+rVV10 it's from the adsorbed complex to the saddle.", "eV": {"r²SCAN+rVV10": 0.35, "HSE06-D3(BJ)": 0.39, "rev-vdW-DF2": 0.43, "RPBE": 0.55}, "agreement": "The slab's 3 methods with dispersion span 0.08 eV, or 23% of r²SCAN+rVV10's value.", "zero_point_term_to_add_eV": {"r²SCAN+rVV10": -0.07}}, {"quantity": "adsorption energy", "definition": "The energy of the adsorbed complex less that of the reactants apart. It's negative where the gas binds, before it reacts. Only places near the reacting sites were searched.", "eV": {"r²SCAN+rVV10": -0.28, "HSE06-D3(BJ)": -0.41, "rev-vdW-DF2": -0.26, "RPBE": 0.13}, "agreement": "The slab's 3 methods with dispersion agree on the sign, and span 0.15 eV, or 54% of r²SCAN+rVV10's value. RPBE, without dispersion, has the opposite sign to r²SCAN+rVV10.", "zero_point_term_to_add_eV": {"r²SCAN+rVV10": 0.02}}, {"quantity": "reaction energy", "definition": "The energy of the path's end less that of the reactants apart. It's negative where the step releases energy. The product is the minimum in which this path ends, and may not be the lowest.", "eV": {"r²SCAN+rVV10": -1.14, "HSE06-D3(BJ)": -1.27, "rev-vdW-DF2": -0.8, "RPBE": -0.62}, "agreement": "The slab's 3 methods with dispersion agree on the sign, and span 0.47 eV, or 41% of r²SCAN+rVV10's value. RPBE, without dispersion, has the same sign as r²SCAN+rVV10.", "zero_point_term_to_add_eV": {"r²SCAN+rVV10": 0.05}}], "rate_constants": {"about": "log₁₀ of rates in s⁻¹ over one saddle at one site, by harmonic transition-state theory. Each takes its method's energies, and r²SCAN+rVV10's quantum vibrations of the atoms that the zero-point terms cover, with those under 50 cm⁻¹ raised to that. The spread is that of the methods with dispersion. It isn't the whole error, since tunnelling, other paths, anharmonic motion and the other atoms' entropy are left out. None is given where a barrier is too low for the theory, or from a molecule that the method binds by under 3kT. They haven't been checked against measurements, and aren't rates of growth or etching.", "tables": [{"of": "From the gas over the saddle. It's for a free site and an ideal gas at 1 Torr, and holds while adsorbed molecules mostly desorb again. None is given where they would mostly fill the site.", "rates": [{"celsius": 300, "log10_per_second": {"r²SCAN+rVV10": 1.8, "HSE06-D3(BJ)": 2.5, "rev-vdW-DF2": 0.8, "RPBE": -2.5}, "spread_in_decades": 1.7}, {"celsius": 400, "log10_per_second": {"r²SCAN+rVV10": 1.9, "HSE06-D3(BJ)": 2.5, "rev-vdW-DF2": 1.1, "RPBE": -1.7}, "spread_in_decades": 1.4}, {"celsius": 500, "log10_per_second": {"r²SCAN+rVV10": 2.0, "HSE06-D3(BJ)": 2.5, "rev-vdW-DF2": 1.3, "RPBE": -1.1}, "spread_in_decades": 1.2}]}, {"of": "From the adsorbed complex over the saddle. The molecule can desorb instead, so this doesn't rank gases by how readily they react.", "rates": [{"celsius": 300, "log10_per_second": {"r²SCAN+rVV10": 8.8, "HSE06-D3(BJ)": 8.3, "rev-vdW-DF2": 8.0, "RPBE": null}, "spread_in_decades": 0.8}, {"celsius": 400, "log10_per_second": {"r²SCAN+rVV10": 9.1, "HSE06-D3(BJ)": 8.8, "rev-vdW-DF2": 8.5, "RPBE": null}, "spread_in_decades": 0.6}, {"celsius": 500, "log10_per_second": {"r²SCAN+rVV10": 9.4, "HSE06-D3(BJ)": 9.1, "rev-vdW-DF2": 8.8, "RPBE": null}, "spread_in_decades": 0.6}]}, {"of": "Backwards from the path's end over the saddle.", "rates": [{"celsius": 300, "log10_per_second": {"r²SCAN+rVV10": 3.3, "HSE06-D3(BJ)": 2.8, "rev-vdW-DF2": 5.3, "RPBE": 3.6}, "spread_in_decades": 2.5}, {"celsius": 400, "log10_per_second": {"r²SCAN+rVV10": 4.8, "HSE06-D3(BJ)": 4.4, "rev-vdW-DF2": 6.5, "RPBE": 5.1}, "spread_in_decades": 2.1}, {"celsius": 500, "log10_per_second": {"r²SCAN+rVV10": 5.9, "HSE06-D3(BJ)": 5.6, "rev-vdW-DF2": 7.4, "RPBE": 6.2}, "spread_in_decades": 1.8}]}]}, "states": {"about": "All of these are r²SCAN+rVV10's, unless a key names another method. An atom's number is its place in the cell, and a bonded neighbour is any atom within about 1.3 times the sum of the covalent radii, which at a saddle can be a mere contact. Energies count from the surface before the step, with any arriving gas far away. An imaginary wavenumber is from DFT's curvature along a direction that the optimiser's model gave, so its size is a lower limit. Stiff vibrations are the harmonic ones above 1300 cm⁻¹, of the atoms around the reacting bonds alone. Bader's charges are left out where their basins were doubtful, and on a slab with covalent bonds between like atoms, where their signs can mislead. Löwdin's are on another scale, and are too positive by the electrons that their orbitals miss, as their mean shows. A slab's gap and edges are those of the whole thin slab at its k-points, surface states and underside included, so they aren't the material's own. Those points omit Γ, so they can overstate even the slab's gap, and serve only to compare states. Where a molecule has no bound empty level, its LUMO is a state of its box. The dipole is the whole cell's, and is positive where its positive end is on top.", "in_order": [{"state": "the surface before the step", "is": "a minimum", "lengths_Å": {"Ge110–Ge4": 2.63}, "bonded_neighbours_Å": {"Ge3": "Ge14 2.48, Ge17 2.48, Ge15 2.48", "Ge4": "Ge16 2.49, Ge13 2.50, Ge18 2.50, Ge110 2.63", "Ge110": "Ge16 2.59, Ge2 2.62, Ge4 2.63, Ge6 2.63"}, "loewdin_charges_e": {"Ge3": -0.09, "Ge4": 0.03, "Ge110": 0.11, "mean of all atoms": 0.03}, "gap_eV": {"r²SCAN+rVV10": 0.6, "HSE06-D3(BJ)": 0.87}, "band_edges_from_the_vacuum_eV": {"r²SCAN+rVV10": {"highest_filled": -4.81, "lowest_empty": -4.21}, "HSE06-D3(BJ)": {"highest_filled": -4.88, "lowest_empty": -4.01}}, "dipole_e_Å": -0.26}, {"state": "the arriving gas", "is": "a molecule of AsH₃", "lengths_Å": {"As112–H113": 1.52}, "stiff_vibrations_per_cm": [2189, 2204, 2204], "bonded_neighbours_Å": {"As112": "H115 1.52, H114 1.52, H113 1.52", "H113": "As112 1.52"}, "loewdin_charges_e": {"As112": 0.09, "H113": 0.03, "mean of all atoms": 0.04}, "homo_lumo_gap_eV": {"r²SCAN+rVV10": 6.79, "HSE06-D3(BJ)": 6.85}}, {"state": "the adsorbed complex", "is": "a minimum off the path, the lowest that was found with the gas whole, which may lie at another site", "energy_eV": -0.28, "lengths_Å": {"As112–H113": 1.52, "As112–Ge12": 3.85, "H114–Ge10": 3.0}, "stiff_vibrations_per_cm": [2147, 2169, 2179], "bonded_neighbours_Å": {"Ge10": "Ge19 2.49, Ge24 2.50, Ge22 2.50, Ge111 2.63", "Ge12": "Ge23 2.49, Ge22 2.50, Ge14 2.50, Ge109 2.63", "As112": "H113 1.52, H115 1.52, H114 1.52", "H113": "As112 1.52", "H114": "As112 1.52"}, "loewdin_charges_e": {"Ge10": 0.02, "Ge12": 0.01, "As112": 0.1, "H113": 0.01, "H114": 0.0, "mean of all atoms": 0.03}, "gap_eV": {"r²SCAN+rVV10": 0.59, "HSE06-D3(BJ)": 0.87}, "dipole_e_Å": -0.26}, {"state": "the path's start", "is": "a minimum", "energy_eV": -0.18, "lengths_Å": {"As112–Ge110": 3.17, "H113–Ge3": 3.17, "As112–H113": 1.51, "Ge110–Ge4": 2.65}}, {"state": "the saddle", "is": "a saddle", "energy_eV": 0.06, "lengths_Å": {"As112–Ge110": 2.62, "H113–Ge3": 1.91, "As112–H113": 1.73, "Ge110–Ge4": 2.88}, "angles_deg": {"H113–As112–Ge110": 109, "Ge4–Ge110–As112": 179, "As112–H113–Ge3": 154}, "imaginary_wavenumber_per_cm": 338, "stiff_vibrations_per_cm": [2161, 2194], "bonded_neighbours_Å": {"Ge3": "H113 1.91, Ge15 2.44, Ge14 2.45, Ge17 2.45", "Ge4": "Ge16 2.48, Ge13 2.50, Ge18 2.50, Ge110 2.88", "Ge110": "Ge2 2.60, Ge6 2.60, Ge16 2.81, Ge4 2.88, As112 2.62", "As112": "H115 1.51, H114 1.51, H113 1.73, Ge110 2.62", "H113": "As112 1.73, Ge3 1.91"}, "loewdin_charges_e": {"Ge3": -0.07, "Ge4": 0.02, "Ge110": 0.06, "As112": 0.2, "H113": 0.02, "mean of all atoms": 0.03}, "gap_eV": {"r²SCAN+rVV10": 0.56, "HSE06-D3(BJ)": 0.83}, "dipole_e_Å": -0.01}, {"state": "the path's end", "is": "a minimum", "energy_eV": -1.14, "lengths_Å": {"As112–Ge110": 2.47, "H113–Ge3": 1.54, "As112–H113": 5.07, "Ge110–Ge4": 2.61}, "stiff_vibrations_per_cm": [2047, 2167, 2179], "bonded_neighbours_Å": {"Ge3": "H113 1.54, Ge15 2.43, Ge14 2.43, Ge17 2.43", "Ge4": "Ge16 2.47, Ge13 2.51, Ge18 2.52, Ge110 2.61", "Ge110": "As112 2.47, Ge2 2.60, Ge6 2.60, Ge4 2.61, Ge16 2.90", "As112": "H115 1.52, H114 1.52, Ge110 2.47", "H113": "Ge3 1.54"}, "loewdin_charges_e": {"Ge3": 0.1, "Ge4": 0.0, "Ge110": 0.13, "As112": 0.04, "H113": -0.02, "mean of all atoms": 0.03}, "gap_eV": {"r²SCAN+rVV10": 0.53, "HSE06-D3(BJ)": 0.79}, "dipole_e_Å": -0.16}]}, "structures": {"about": "Positions in Å of the reacting groups and the atoms that hold them, with the vacuum along +z. The slab is periodic in its plane, so two bonded atoms may be printed a cell apart. The minima and saddles are r²SCAN+rVV10's.", "the path's start": "Ge2 9.29 0.11 18.04; Ge3 5.76 2.00 18.75; Ge4 12.59 2.00 18.01; Ge6 9.28 3.90 18.04; Ge13 13.77 -0.14 17.50; Ge14 6.84 0.15 17.50; Ge15 3.62 2.01 17.50; Ge16 10.38 2.01 16.86; Ge17 6.84 3.86 17.50; Ge18 13.77 4.15 17.50; Ge110 10.38 2.01 19.48; As112 8.76 2.00 22.20; H113 7.46 2.01 21.43; H114 8.31 3.08 23.16; H115 8.33 0.87 23.10", "the saddle": "Ge2 9.30 0.15 18.08; Ge3 5.73 2.00 18.50; Ge4 12.57 2.00 18.05; Ge6 9.29 3.86 18.08; Ge13 13.75 -0.13 17.51; Ge14 6.88 0.10 17.47; Ge15 3.51 2.01 17.48; Ge16 10.39 2.01 16.88; Ge17 6.87 3.91 17.47; Ge18 13.75 4.14 17.51; Ge110 10.19 2.01 19.68; As112 8.05 2.00 21.18; H113 6.65 2.00 20.18; H114 7.77 3.12 22.16; H115 7.78 0.86 22.14", "the path's end": "Ge2 9.38 0.19 18.12; Ge3 5.77 2.00 18.21; Ge4 12.48 2.00 18.10; Ge6 9.38 3.81 18.12; Ge13 13.72 -0.11 17.53; Ge14 6.96 0.02 17.48; Ge15 3.46 2.01 17.45; Ge16 10.39 2.01 16.79; Ge17 6.96 3.99 17.47; Ge18 13.72 4.12 17.53; Ge110 10.40 2.01 19.69; As112 10.21 2.01 22.15; H113 5.75 2.00 19.75; H114 11.27 3.09 22.24; H115 11.27 0.92 22.24"}, "run_times": ["relaxations with the learned potential PET-MAD and D3(BJ) (111 atoms): 57 s on 8 vCPUs (AMD EPYC).", "search for the step's paths with the learned potential PET-MAD and D3(BJ) (115 atoms): 2,678 s on 16 vCPUs (AMD EPYC).", "r²SCAN+rVV10 relaxation in our DFT code, with the learned potential PET-MAD choosing the steps, 4 runs (111 to 115 atoms): 97 to 770 s each on 16 vCPUs (AMD EPYC, Intel Xeon).", "r²SCAN+rVV10 single point in our DFT code, with a search for lower electronic states, 7 runs (111 to 115 atoms): 331 to 1,661 s each on 16 vCPUs (AMD EPYC, Intel Xeon).", "r²SCAN+rVV10 relaxation of a molecule in our DFT code, with the learned potential PET-MAD choosing the steps (4 atoms): 14 s on 8 vCPUs (AMD EPYC).", "r²SCAN+rVV10 single point of a molecule in our DFT code, with a search for lower electronic states (4 atoms): 15 s on 8 vCPUs (AMD EPYC).", "r²SCAN+rVV10 search for saddles and their ends in our DFT code, with the learned potential PET-MAD choosing the steps (115 atoms): 4,984 s on 16 vCPUs (AMD EPYC).", "r²SCAN+rVV10 relaxation in our DFT code, with the learned potential PET-MAD choosing the steps (115 atoms): 826 s on 32 vCPUs (AMD EPYC 9755).", "r²SCAN+rVV10 single point in our DFT code, with a search for lower electronic states (115 atoms): 1,339 s on 32 vCPUs (AMD EPYC 9755).", "rev-vdW-DF2 single point of a molecule in our DFT code, with a search for lower electronic states (4 atoms): 11 s on 8 vCPUs (AMD EPYC).", "RPBE single point of a molecule in our DFT code, with a search for lower electronic states (4 atoms): 7 s on 8 vCPUs (AMD EPYC).", "HSE06-D3(BJ) single point of a molecule in our DFT code, with a search for lower electronic states (4 atoms): 12 s on 8 vCPUs (AMD EPYC).", "rev-vdW-DF2 single point in our DFT code, with a search for lower electronic states (111 atoms): 1,041 s on 16 vCPUs (Intel Xeon).", "RPBE single point in our DFT code, with a search for lower electronic states (111 atoms): 260 s on 16 vCPUs (AMD EPYC).", "HSE06-D3(BJ) single point in our DFT code, with a search for lower electronic states (111 atoms): 1,882 s on 32 vCPUs (Intel Xeon).", "rev-vdW-DF2 single points on 3 structures in our DFT code, with a search for lower electronic states (115 atoms): 845 s on 16 vCPUs (AMD EPYC).", "RPBE single points on 3 structures in our DFT code, with a search for lower electronic states (115 atoms): 839 s on 16 vCPUs (AMD EPYC).", "HSE06-D3(BJ) single points on 3 structures in our DFT code, with a search for lower electronic states (115 atoms): 2,451 s on 32 vCPUs (Intel Xeon).", "r²SCAN+rVV10 force constants by finite differences in our DFT code, 4 runs (111 to 115 atoms): 2,016 to 6,062 s each on 16 vCPUs (AMD EPYC, Intel Xeon).", "r²SCAN+rVV10 force constants by finite differences in our DFT code (4 atoms): 38 s on 8 vCPUs (AMD EPYC)."]}